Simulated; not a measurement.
{"formula": "RuCu4Zn5", "space_group": "Pmmm", "property": "plasma frequency and Fermi velocity", "method": {"name": "r²SCAN", "program": "The DFT code and BoltzTraP2 26.3.1", "known_error": "In our tests on 28 metals, its plasma frequencies missed the measured ones by 13% in the median and were mostly too high, most of all in the magnets Fe and FeSn, at 1.7 and 2.6 times the measured."}, "notes": ["The sums over the Fermi surface are at 300 K, without spin–orbit coupling. The plasma frequency is Drude's, unscreened. All electrons are taken to have one mean free path λ, which isn't calculated. Correlations that make electrons heavier are left out.", "These are the figures of the magnetic order that is given, and can change much with that order.", "The remaining notes are on the crystal's structure and ground state.", "r²SCAN can give a metal moments that are too large, or that the real one lacks, and can choose the wrong order."], "caution": "Some of these results are doubtful; see the notes after them.", "values": {"plasma_frequency_eV": 5.68, "rms_fermi_velocity_1e5_m_per_s": 8.09, "resistivity_times_mean_free_path_1e-16_ohm_m2": 13.4, "lowest_plasma_frequency_eV": 4.4, "highest_plasma_frequency_eV": 6.67, "resistivity_times_mean_free_path_along_best_axis_1e-16_ohm_m2": 10.1, "resistivity_times_mean_free_path_along_worst_axis_1e-16_ohm_m2": 20.6}, "structure": {"cell": {"a": 2.817, "b": 3.154, "c": 14.233}, "sites": [["Ru", "1a", 0, 0, 0], ["Cu", "2q", 0, 0, 0.2042], ["Cu", "2q", 0, 0, 0.401], ["Zn", "1h", 0.5, 0.5, 0.5], ["Zn", "2t", 0.5, 0.5, 0.106], ["Zn", "2t", 0.5, 0.5, 0.3035]], "relaxed_in": "r²SCAN", "starting_structure": "a calculated one from the Alexandria database"}, "ground_state": {"method": "r²SCAN", "program": "dft", "energy_above_hull_meV_per_atom": 44, "magnetic_order": "antiferromagnetic"}, "notes_on_the_results": {"notes": ["The plasma frequency is 6.67 eV along b, 5.75 along a and 4.40 along c, with a root mean square of 5.68. On their own k-mesh, these sums have 0.24 states per eV and atom at the Fermi level.", "The resistivity times λ is 10.1 × 10⁻¹⁶ Ω m² along b, 13.1 along a and 20.6 along c, with a harmonic mean of 13.4.", "A check of the slopes at some points suggests that the interpolation makes the plasma frequency about 4% too low.", "The remaining notes are on the crystal's structure and ground state.", "The crystal's relaxation began in space group P4/mmm with 10 atoms in the primitive cell, and didn't keep that symmetry.", "Against the structure on which the magnetic orders were first compared, the lowest one's relaxation strains the crystal by up to 6.0%.", "The ground state leaves out spin–orbit coupling, which is strong on Ru, and can change or remove the moments, and with them the order and any gap."]}, "run_times": {"this_property": ["r²SCAN single point with band energies, 85 runs (20 atoms, 392 k-points, spin-polarised): from 44 s (bands at 70 k-points) to 2.1 min (bands at 340 k-points) on 16 vCPUs (AMD EPYC), summing to 2.3 h.", "BoltzTraP2, band interpolation and Boltzmann transport, 5 runs (20 atoms): from 20 s (16 bands, 70 irreducible k-points) to 59 s (18 bands, 2,662 irreducible k-points) on 4 vCPUs, summing to 2.4 min.", "BoltzTraP2, band interpolation and Boltzmann transport, 2 runs (20 atoms, 18 bands): 3.6 min (7,130 irreducible k-points) and 13 min (14,250 irreducible k-points) on 32 vCPUs.", "Together these used 46 vCPU-hours."]}}